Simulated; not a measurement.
{"series": "Adatoms on two layers of pseudomorphic Pd on Cu(100)", "what_changes": "the adatom", "about": "These values are gathered from the members' own records, and the series may have further members that aren't given here. A pair of members is compared in the methods that have both. The methods disagree on it if two put it in opposite orders, each by more than any stated margin, and it's otherwise too close to tell if one is within that margin. Signs are counted likewise. A percentage is null where the mean size is within the margin. Agreement between methods doesn't show that they're right.", "quantities": [{"quantity": "barrier for hopping, in the easiest direction, in eV", "methods_and_checks": ["Plane-wave PAW in the DFT code. Sites and paths were searched on a learned potential that was corrected to each member's first method, and were converged in every semilocal one, while any hybrid's values are single points. A barrier for hopping is the highest saddle on the lowest route that was found from the adatom's lowest site to a copy of it, less that site's energy. On flat faces, mostly of metals, r²SCAN+rVV10's barriers have a median error of 26% against 87 measurements, which misses our mark of 20%. No strained, capped, alloyed or partly covered metal was among them."], "members": [{"member": "Co", "note": "Its own record lists a doubt, and the adatom is only metastable on the surface. A rearranged structure has an adsorption energy of -4.21 eV in r²SCAN+rVV10. In r²SCAN+rVV10, PBEsol and RPBE its slab has a lower, reconstructed top layer, from which any adsorption energy counts.", "r²SCAN+rVV10": 0.657, "PBEsol": 0.824, "RPBE": 0.68}, {"member": "Pd", "note": "Its own record lists a doubt. In r²SCAN+rVV10, PBEsol and RPBE its slab has a lower, reconstructed top layer, from which any adsorption energy counts.", "r²SCAN+rVV10": 0.468, "PBEsol": 0.556, "RPBE": 0.453}], "agreement": {"margin": 0.02, "all methods": {"on_each_member's_sign": {"agree": 2, "disagree": 0}, "on_each_pair's_order": {"agree": 1, "disagree": 0}}, "PBEsol against r²SCAN+rVV10": {"on_each_member's_sign": {"agree": 2, "disagree": 0}, "on_each_pair's_order": {"agree": 1, "disagree": 0}, "mean_difference": 0.127, "mean_absolute_difference_as_percent_of_the_mean_size": 22.7, "mean_absolute_difference_in_changes_between_members_as_percent_of_their_mean_size": 41.8}, "RPBE against r²SCAN+rVV10": {"on_each_member's_sign": {"agree": 2, "disagree": 0}, "on_each_pair's_order": {"agree": 1, "disagree": 0}, "mean_difference": 0.004, "mean_absolute_difference_as_percent_of_the_mean_size": 3.4, "mean_absolute_difference_in_changes_between_members_as_percent_of_their_mean_size": 20.1}}}, {"quantity": "adsorption energy, in eV", "methods_and_checks": ["Plane-wave PAW in the DFT code. Sites and paths were searched on a learned potential that was corrected to each member's first method, and were converged in every semilocal one, while any hybrid's values are single points. An adsorption energy is from the clean slab and the free atom, and is negative where the atom binds. Against 26 measured adsorption energies of metal atoms, nearly all on metals, r²SCAN+rVV10's median error is 26% (0.53 eV; always guessing the measured median gives 15%), and it binds too strongly in 21. That misses our mark of 10%."], "members": [{"member": "Co", "note": "Its own record lists a doubt, and the adatom is only metastable on the surface. A rearranged structure has an adsorption energy of -4.21 eV in r²SCAN+rVV10. In r²SCAN+rVV10, PBEsol and RPBE its slab has a lower, reconstructed top layer, from which any adsorption energy counts.", "r²SCAN+rVV10": -4.095, "PBEsol": -4.477, "RPBE": -3.347}, {"member": "Cu", "note": "Its own record lists a doubt. In r²SCAN+rVV10, PBEsol and RPBE its slab has a lower, reconstructed top layer, from which any adsorption energy counts.", "r²SCAN+rVV10": -3.626, "PBEsol": -3.607, "RPBE": -2.709}, {"member": "Mo", "note": "Its own record lists a doubt. In r²SCAN+rVV10, PBEsol and RPBE its slab has a lower, reconstructed top layer, from which any adsorption energy counts.", "r²SCAN+rVV10": -3.9, "PBEsol": -4.95, "RPBE": -3.665}, {"member": "Ru", "note": "Its own record lists a doubt, and the adatom is only metastable on the surface. A rearranged structure has an adsorption energy of -5.11 eV in r²SCAN+rVV10. In r²SCAN+rVV10, PBEsol and RPBE its slab has a lower, reconstructed top layer, from which any adsorption energy counts.", "r²SCAN+rVV10": -4.496, "PBEsol": -5.098, "RPBE": -3.801}, {"member": "Pd", "note": "Its own record lists a doubt. In r²SCAN+rVV10, PBEsol and RPBE its slab has a lower, reconstructed top layer, from which any adsorption energy counts.", "r²SCAN+rVV10": -3.477, "PBEsol": -3.494, "RPBE": -2.429}, {"member": "W", "note": "Its own record lists a doubt, and the adatom is only metastable on the surface. A rearranged structure has an adsorption energy of -8.35 eV in r²SCAN+rVV10. In r²SCAN+rVV10, PBEsol and RPBE its slab has a lower, reconstructed top layer, from which any adsorption energy counts.", "r²SCAN+rVV10": -5.686, "PBEsol": -6.743, "RPBE": -5.365}], "agreement": {"margin": 0.02, "all methods": {"on_each_member's_sign": {"agree": 6, "disagree": 0}, "on_each_pair's_order": {"agree": 14, "disagree": 1}}, "PBEsol against r²SCAN+rVV10": {"on_each_member's_sign": {"agree": 6, "disagree": 0}, "on_each_pair's_order": {"agree": 14, "disagree": 1}, "mean_difference": -0.515, "mean_absolute_difference_as_percent_of_the_mean_size": 12.4, "mean_absolute_difference_in_changes_between_members_as_percent_of_their_mean_size": 62.8}, "RPBE against r²SCAN+rVV10": {"on_each_member's_sign": {"agree": 6, "disagree": 0}, "on_each_pair's_order": {"agree": 14, "disagree": 1}, "mean_difference": 0.661, "mean_absolute_difference_as_percent_of_the_mean_size": 15.7, "mean_absolute_difference_in_changes_between_members_as_percent_of_their_mean_size": 42.6}}}]}